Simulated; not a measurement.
{"series": "Ions by the loss of Br from MoClₙBr, in the gas", "what_changes": "the number of Cl ligands, n", "about": "These values are gathered from the members' own records, and the series may have further members that aren't given here. A pair of members is compared in the methods that have both. The methods disagree on it if two put it in opposite orders, each by more than any stated margin, and it's otherwise too close to tell if one is within that margin. Signs are counted likewise. A percentage is null where the mean size is within the margin. Agreement between methods doesn't show that they're right.", "quantities": [{"quantity": "the threshold at 0 K of dissociative attachment, with the electron on what is lost, in eV", "methods_and_checks": ["A threshold is the least energy that an electron has to bring for the parts at rest, with no barrier or resonance calculated, and a negative one means that the step gives out energy. Single points in PySCF, in a triple-zeta basis with diffuse functions (quadruple zeta for CCSD(T)), on ωB97X-D3(BJ) structures, with a shared spin–orbit shift and, unless the value is vertical, zero-point energy. A member may never have been made. Each ion has the lowest form that any start reached. Other isomers weren't searched for, and may lie lower. Thresholds of attachment aren't checked against measurements."], "members": [{"member": "e⁻ + MoBr → Mo + Br⁻", "ωB97M-V": -0.02, "PBE0-D3(BJ)": -0.06, "r²SCAN-D4": -0.11, "B2GP-PLYP-D3(BJ)": 0.08, "CCSD(T)": -0.1}, {"member": "e⁻ + MoClBr → MoCl + Br⁻", "ωB97M-V": 0.03, "PBE0-D3(BJ)": 0.06, "r²SCAN-D4": 0.06, "B2GP-PLYP-D3(BJ)": 0.16, "CCSD(T)": 0.05}, {"member": "e⁻ + MoCl2Br → MoCl2 + Br⁻", "ωB97M-V": 0.0, "PBE0-D3(BJ)": 0.09, "r²SCAN-D4": 0.13, "B2GP-PLYP-D3(BJ)": 0.19, "CCSD(T)": 0.05}, {"member": "e⁻ + MoCl3Br → MoCl3 + Br⁻", "ωB97M-V": -0.62, "PBE0-D3(BJ)": -0.42, "r²SCAN-D4": -0.24, "B2GP-PLYP-D3(BJ)": -0.28, "CCSD(T)": -0.52}, {"member": "e⁻ + MoCl4Br → MoCl4 + Br⁻", "ωB97M-V": -2.23, "PBE0-D3(BJ)": -1.97, "r²SCAN-D4": -1.82, "B2GP-PLYP-D3(BJ)": -1.73, "CCSD(T)": -1.99}], "agreement": {"margin": 0.05, "all methods": {"on_each_member's_sign": {"agree": 2, "disagree": 1, "too_close_to_tell": 2}, "on_each_pair's_order": {"agree": 7, "disagree": 0, "too_close_to_tell": 3}}, "PBE0-D3(BJ) against ωB97M-V": {"on_each_member's_sign": {"agree": 2, "disagree": 0, "too_close_to_tell": 3}, "on_each_pair's_order": {"agree": 7, "disagree": 0, "too_close_to_tell": 3}, "mean_difference": 0.108, "mean_absolute_difference_as_percent_of_the_mean_size": 21.4, "mean_absolute_difference_in_changes_between_members_as_percent_of_their_mean_size": 15.0}, "r²SCAN-D4 against ωB97M-V": {"on_each_member's_sign": {"agree": 2, "disagree": 0, "too_close_to_tell": 3}, "on_each_pair's_order": {"agree": 7, "disagree": 0, "too_close_to_tell": 3}, "mean_difference": 0.172, "mean_absolute_difference_as_percent_of_the_mean_size": 35.9, "mean_absolute_difference_in_changes_between_members_as_percent_of_their_mean_size": 26.3}, "B2GP-PLYP-D3(BJ) against ωB97M-V": {"on_each_member's_sign": {"agree": 2, "disagree": 0, "too_close_to_tell": 3}, "on_each_pair's_order": {"agree": 7, "disagree": 0, "too_close_to_tell": 3}, "mean_difference": 0.252, "mean_absolute_difference_as_percent_of_the_mean_size": 43.4, "mean_absolute_difference_in_changes_between_members_as_percent_of_their_mean_size": 19.6}, "CCSD(T) against ωB97M-V": {"on_each_member's_sign": {"agree": 2, "disagree": 0, "too_close_to_tell": 3}, "on_each_pair's_order": {"agree": 7, "disagree": 0, "too_close_to_tell": 3}, "mean_difference": 0.066, "mean_absolute_difference_as_percent_of_the_mean_size": 16.9, "mean_absolute_difference_in_changes_between_members_as_percent_of_their_mean_size": 14.0}}}, {"quantity": "the threshold at 0 K of dissociative ionisation, in eV", "methods_and_checks": ["A threshold is the least energy that an electron has to bring for the parts at rest, with no barrier or resonance calculated, and a negative one means that the step gives out energy. Single points in PySCF, in a triple-zeta basis with diffuse functions (quadruple zeta for CCSD(T)), on ωB97X-D3(BJ) structures, with a shared spin–orbit shift and, unless the value is vertical, zero-point energy. A member may never have been made. Each ion has the lowest form that any start reached. Other isomers weren't searched for, and may lie lower. The check that follows covers only the members that are marked as within it. On 16 measured thresholds of dissociative ionisation (of halomethanes, three hydrides and three carbonyls), ωB97M-V is off by a mean of 0.25 eV (2.1%), which passes the limit of 3% that was set beforehand, as do its trends."], "members": [{"member": "e⁻ + MoBr → Mo⁺ + Br + 2 e⁻", "note": "The spin–orbit shift, which is only rough for a transition metal's ions, is 0.15 eV for this value.", "ωB97M-V": 10.12, "PBE0-D3(BJ)": 10.4, "r²SCAN-D4": 10.69, "B2GP-PLYP-D3(BJ)": 10.29, "CCSD(T)": 10.24}, {"member": "e⁻ + MoClBr → MoCl⁺ + Br + 2 e⁻", "ωB97M-V": 11.25, "PBE0-D3(BJ)": 11.46, "r²SCAN-D4": 11.7, "B2GP-PLYP-D3(BJ)": 11.43, "CCSD(T)": 11.46}, {"member": "e⁻ + MoCl2Br → MoCl2⁺ + Br + 2 e⁻", "ωB97M-V": 11.92, "PBE0-D3(BJ)": 11.99, "r²SCAN-D4": 11.98, "B2GP-PLYP-D3(BJ)": 11.98, "CCSD(T)": 11.93}, {"member": "e⁻ + MoCl3Br → MoCl3⁺ + Br + 2 e⁻", "ωB97M-V": 11.72, "PBE0-D3(BJ)": 11.82, "r²SCAN-D4": 11.85, "B2GP-PLYP-D3(BJ)": 11.82, "CCSD(T)": 11.72}, {"member": "e⁻ + MoCl4Br → MoCl4⁺ + Br + 2 e⁻", "ωB97M-V": 9.97, "PBE0-D3(BJ)": 10.09, "r²SCAN-D4": 10.12, "B2GP-PLYP-D3(BJ)": 10.11, "CCSD(T)": 10.06}], "agreement": {"margin": 0.05, "all methods": {"on_each_member's_sign": {"agree": 5, "disagree": 0}, "on_each_pair's_order": {"agree": 10, "disagree": 0}}, "PBE0-D3(BJ) against ωB97M-V": {"on_each_member's_sign": {"agree": 5, "disagree": 0}, "on_each_pair's_order": {"agree": 10, "disagree": 0}, "mean_difference": 0.156, "mean_absolute_difference_as_percent_of_the_mean_size": 1.4, "mean_absolute_difference_in_changes_between_members_as_percent_of_their_mean_size": 9.6}, "r²SCAN-D4 against ωB97M-V": {"on_each_member's_sign": {"agree": 5, "disagree": 0}, "on_each_pair's_order": {"agree": 10, "disagree": 0}, "mean_difference": 0.272, "mean_absolute_difference_as_percent_of_the_mean_size": 2.5, "mean_absolute_difference_in_changes_between_members_as_percent_of_their_mean_size": 24.4}, "B2GP-PLYP-D3(BJ) against ωB97M-V": {"on_each_member's_sign": {"agree": 5, "disagree": 0}, "on_each_pair's_order": {"agree": 10, "disagree": 0}, "mean_difference": 0.13, "mean_absolute_difference_as_percent_of_the_mean_size": 1.2, "mean_absolute_difference_in_changes_between_members_as_percent_of_their_mean_size": 5.6}, "CCSD(T) against ωB97M-V": {"on_each_member's_sign": {"agree": 5, "disagree": 0}, "on_each_pair's_order": {"agree": 10, "disagree": 0}, "mean_difference": 0.086, "mean_absolute_difference_as_percent_of_the_mean_size": 0.8, "mean_absolute_difference_in_changes_between_members_as_percent_of_their_mean_size": 9.6}}}, {"quantity": "the threshold at 0 K of dissociative attachment, with the electron on what remains, in eV", "methods_and_checks": ["A threshold is the least energy that an electron has to bring for the parts at rest, with no barrier or resonance calculated, and a negative one means that the step gives out energy. Single points in PySCF, in a triple-zeta basis with diffuse functions (quadruple zeta for CCSD(T)), on ωB97X-D3(BJ) structures, with a shared spin–orbit shift and, unless the value is vertical, zero-point energy. A member may never have been made. Each ion has the lowest form that any start reached. Other isomers weren't searched for, and may lie lower. Thresholds of attachment aren't checked against measurements."], "members": [{"member": "e⁻ + MoBr → Mo⁻ + Br", "note": "The spin–orbit shift, which is only rough for a transition metal's ions, is 0.15 eV for this value.", "ωB97M-V": 2.59, "PBE0-D3(BJ)": 2.85, "r²SCAN-D4": 2.89, "B2GP-PLYP-D3(BJ)": 2.75, "CCSD(T)": 2.46}, {"member": "e⁻ + MoClBr → MoCl⁻ + Br", "note": "The quintet of MoCl⁻ lies too close to its septet to be sure of its spin.", "ωB97M-V": 2.14, "PBE0-D3(BJ)": 2.18, "r²SCAN-D4": 2.21, "B2GP-PLYP-D3(BJ)": 2.32, "CCSD(T)": 2.09}, {"member": "e⁻ + MoCl2Br → MoCl2⁻ + Br", "ωB97M-V": 0.87, "PBE0-D3(BJ)": 0.97, "r²SCAN-D4": 1.12, "B2GP-PLYP-D3(BJ)": 1.06, "CCSD(T)": 0.86}, {"member": "e⁻ + MoCl3Br → MoCl3⁻ + Br", "note": "CCSD(T) is unsure, since its triples move it by 0.61 eV for this value.", "ωB97M-V": 0.1, "PBE0-D3(BJ)": 0.45, "r²SCAN-D4": 0.77, "B2GP-PLYP-D3(BJ)": 0.56, "CCSD(T)": 0.26}, {"member": "e⁻ + MoCl4Br → MoCl4⁻ + Br", "note": "ωB97M-V is 0.36 eV from CCSD(T) for this value, so the main value is unsure. CCSD(T) is unsure, since its triples move it by 0.88 eV for this value.", "ωB97M-V": -1.93, "PBE0-D3(BJ)": -1.41, "r²SCAN-D4": -1.0, "B2GP-PLYP-D3(BJ)": -1.16, "CCSD(T)": -1.56}], "agreement": {"margin": 0.05, "all methods": {"on_each_member's_sign": {"agree": 5, "disagree": 0}, "on_each_pair's_order": {"agree": 10, "disagree": 0}}, "PBE0-D3(BJ) against ωB97M-V": {"on_each_member's_sign": {"agree": 5, "disagree": 0}, "on_each_pair's_order": {"agree": 10, "disagree": 0}, "mean_difference": 0.254, "mean_absolute_difference_as_percent_of_the_mean_size": 16.6, "mean_absolute_difference_in_changes_between_members_as_percent_of_their_mean_size": 10.9}, "r²SCAN-D4 against ωB97M-V": {"on_each_member's_sign": {"agree": 5, "disagree": 0}, "on_each_pair's_order": {"agree": 10, "disagree": 0}, "mean_difference": 0.444, "mean_absolute_difference_as_percent_of_the_mean_size": 29.1, "mean_absolute_difference_in_changes_between_members_as_percent_of_their_mean_size": 19.3}, "B2GP-PLYP-D3(BJ) against ωB97M-V": {"on_each_member's_sign": {"agree": 5, "disagree": 0}, "on_each_pair's_order": {"agree": 10, "disagree": 0}, "mean_difference": 0.352, "mean_absolute_difference_as_percent_of_the_mean_size": 23.1, "mean_absolute_difference_in_changes_between_members_as_percent_of_their_mean_size": 13.5}, "CCSD(T) against ωB97M-V": {"on_each_member's_sign": {"agree": 5, "disagree": 0}, "on_each_pair's_order": {"agree": 10, "disagree": 0}, "mean_difference": 0.068, "mean_absolute_difference_as_percent_of_the_mean_size": 9.4, "mean_absolute_difference_in_changes_between_members_as_percent_of_their_mean_size": 10.9}}}]}